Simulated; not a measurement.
{"film": "CoSi", "face": "CoSi(100)", "precursor": "Co(tmeda)Cl2", "co_reactants": ["SiH3N(CH3)2"], "abbreviations": {"tmeda": "tetramethylethylenediamine, C6H16N2"}, "about": "A calculated cycle of thermal atomic layer deposition (ALD), in growth on one face of the film itself, so it says nothing of nucleation on another material. Its values are calculated, and use a measurement only where they say so. The precursor and the process may never have been tried, and volatility wasn't calculated. * marks an adsorbed species, (g) a gas and (s) a solid. Formulas show which atoms are joined, and no multiple bonds.", "caveat": "In rev-vdW-DF2's tests of this slab with Cl, CO and an adatom, a finer k-mesh than the energies' moved an energy of adsorption by up to 0.008 eV (0.5%), a wider cell (where the site was the same) by 0.005 eV (0.3%), and more held layers by 0.01 eV (0.7%), where the percentages are of those energies' mean size. The clean slab has no moment in rev-vdW-DF2, but r²SCAN+rVV10 has a magnetic state that is 20 meV an atom lower, which isn't used.", "series": ["Thermal ALD on CoSi(100) with SiH3N(CH3)2, in which the metal's precursor changes", "Thermal ALD on CoSi(100) from Co(tmeda)Cl2, in which the co-reactant changes", "Thermal ALD from Co(tmeda)Cl2 and SiH3N(CH3)2, in which the film or its face changes"], "conditions": "Co(tmeda)Cl2 at 10 Pa for 2 s, then SiH3N(CH3)2 at 100 Pa for 10 s, each followed by 5 s in vacuum.", "method": {"slab": "The slab was cut from the crystal at rev-vdW-DF2's lattice (a = 4.419 Å), and is 7.5 Å thick, with its lowest 50% of atoms held and Co and Si outermost. In rev-vdW-DF2 it had the lowest surface energy, by only 1 to 3%, of 29 endings of 6 low-index faces that aren't polar, each in its smallest cell, at chemical potentials midway between those of the film's equilibria with its two neighbouring solids.", "dft": "Plane-wave PAW DFT in our DFT code. Each adsorbed fragment and each step was calculated alone on a slab about 11 to 14 Å wide. Learned potentials proposed poses and paths, and rev-vdW-DF2 gave the structures and the adsorbates' harmonic vibrations. r²SCAN+rVV10, optB88-vdW and RPBE are single points on those. optB88-vdW is close kin to rev-vdW-DF2, so their agreement shows little. RPBE has no dispersion, and can leave a molecule unbound on those structures, which acts as a false barrier to its landing, so its kinetics means little for bulky precursors. r²SCAN+rVV10 would make this slab a magnet, so for states with a moment it ran without spin, and rev-vdW-DF2's change with spin was added. ", "network": "The steps were listed by rule: the loss of each ligand, the scissions of small fragments, chosen transfers of H and of ligands, and the ways to volatile products. A step outside that list may be faster. A metal complex or silane that any of our cycles doses is taken only in the pose in which it lands, even where a step makes it on the face. Some have a form that is lower by 0.2 to about 2 eV, so such a step can be far too slow. A larger ligand breaks down only by the one or two routes that a rough search with the learned potential PET-MAD found easiest, and takes H in one order. That choice matters: for one Ru precursor, adding other cycles' carbon fragments cut the growth 7 to 600 times, and the precursor's own deposition thousands of times.", "rates": "Harmonic transition-state theory, on the adsorbates' own modes less a saddle's lowest, with those under 50 cm⁻¹ raised to that, and ideal gases with their full entropy. There's no tunnelling, and equivalent paths count once. Diffusion and a molecule's landing in its adsorbed state are assumed to have no barrier. An atom joins or leaves a solid, with no barrier, as a bare adatom. On a flat face a lone one usually lies well above the solid, so the last ligand may leave more easily at a real step or island. A metal atom can also do so with one of the face's O, as at a kink, and in a further run with one halogen. Either can give etching, which may or may not be real. Where DFT's layers of a compound film's own elements, or of Al or Zn, gather into islands, atoms also pass straight between those and the solids, which can speed etching as well as growth, though a step's values are a lone adatom's. Other atoms first have to leave theirs.", "simulation": "Our own mean-field rate equations, with 15 sites a nm² and nothing fitted to measurements, ran from the clean face for up to 100 cycles. Residues can go on building up for thousands, so even a growth that isn't marked as still changing may later fall, or stop. By-products never return, one with a metal, Si or B but no C or H leaves no faster than its vapour pressure in that functional allows (where it isn't also a reactant, and the calculated solids and 100 Pa of O2 can make it up; RPBE's is often many powers of ten above the others', and can give false etching), and the face keeps its structure. In a cycle, residues stay on top and block the face, and a solid that their chemical potentials favour is only noted. The precursor was also run by itself, on the steps that all its cycles on this face share, and once more with its metal's carbides, nitrides, oxides and phosphides free to grow and one atomic layer of the film within reach. Any carbon of its own can also become graphite, with no barrier, in a third such run, and in no other. In those three its own O, and its N except on a nitride, are crowded as its other fragments are. No other solid has a surface of its own, so the model can miss the growth of an oxide that ends a real window. The cycles ended sooner only where they repeated exactly, or were very slow to integrate. Any others are marked as still changing if their deposit varied by over 5% plus 0.005 atoms a nm² in the last 30, unless they swing. A swing's mean can depend on the time steps. The metal and each calculated compound of the film's two elements can grow, with no barrier to nucleation or to mixing, though a bare metal atom reaches a compound only through its pure solid, and one atomic layer of the earlier film can react in each cycle, or in the whole of a reactant's run by itself. Many windows rest on that depth. Si or B that nothing takes up stays adsorbed, so its dose limits itself by assumption. Bare foreign adatoms that are under 1e-20 a site name no solid, unless the face also holds islands of them, or bare carbon chains.", "crowding": "A fragment's binding weakens as in DFT's layers of it, or of one with the same two or more atoms other than H, and steeply beyond the densest, which a small cell can make too sharp for a large ligand. Any other, and NH3, is raised by the layer's spreading pressure times its van der Waals footprint, and if it's volatile by at most its binding. Any attraction in DFT's layers is left out, unless single atoms gather into islands. A gas with a calculated vapour pressure counts as volatile above 1e-4 Pa, a sharp switch that can itself start or stop the growth. Only this cycle's own layers lend their curves, so another cycle on this face may crowd the same fragment differently. A molecule that may lie on top of the layer takes almost no room, so one that evaporates slowly can pile up past a layer. A metal complex's saddle is raised as its reactants are, and any other by the mean of its two sides. There are no hydrogen bonds between unlike species, so NH3 and H2O are hindered too much. In 5678 of our rev-vdW-DF2 calculations of a fragment or a saddle in a layer of another, made after this rule was chosen, the mean rise was 0.52 eV, and 0.80 eV by this rule, whose mean error was 0.50 eV (77% of the rises' mean size). 40% of those layers were of O, CO, Cl or F, and 75% on pure metals. A full layer can jam, since a step's products need their whole size in it, which can give a false lack of growth. Growth can be very sensitive to those sizes: making one residue 7% smaller cut one cycle's a hundredfold, and giving fragments that differ only in H their own sizes, in place of one, moved some onsets by over 200 K, in several functionals alike. The model also assumes that H crowds only H, that bare metal atoms crowd only each other, that a co-reactant's own O, N, halogen, Si, B, Al or Zn species crowd only each other (but for O beside a halide or oxide precursor), and that all the rest crowd each other. In DFT's layers those groups do crowd each other. The assumption stands in for a real layer's defects and for reactions on top of it, so the groups' amounts can add up to more than a real face holds. One further run has a single group. Where a layer was calculated in two cells, and its lone fragment binds more strongly in the wider one than in the narrower, that gain is left out, as is any smaller repulsion."}, "checks_against_measurements": ["This model missed our pass mark against published processes (70% of each outcome right, and temperatures within 50 K, better than guessing their median and 75% in order). So did an earlier version, whose cases guided its changes. It ran at its own doses, on flat faces, and is fitted to no case, but wasn't built blind to any. Growth counted, self-limited or not, at any temperature that the paper tried, unless one foreign solid stayed favoured. The figures are rev-vdW-DF2's. Its new cases are too few for a pass. Of 6 processes that grew the metal, it grew it in 3, but all of those are just old cases with one more dose. In 6 that grew an oxide or a nitride, it grew no metal, but nothing else either. For 7 precursors, its temperatures of decomposition were a mean 219 K from the published ones (42% of the absolute temperature; +162 K with its sign), or 120 K (23%; +40 K) if their carbon can become graphite, against 85 K for guessing their median. Many of the published ones are only upper bounds, and one is disputed. On the old cases, which are no test of the changes, it grew the metal in 19 of the 24 that did (RPBE in 4, and rev-vdW-DF2 in 2 if every adsorbate crowds every other), and wrongly in 3 of the 11 that didn't. It was off by 78 K (16%; +58 K) in 18 lowest reported temperatures of growth, against 47 K for guessing, and by 267 K (50%; +255 K) in 8 of decomposition, or 126 K (24%; +37 K) with graphite, against 86 K. Temperatures outside 50 to 650 °C count as those ends, and without graphite 9 of the 15 precursors didn't decompose below 650 °C. Most of the processes that grew the metal burn the ligands of Ru, Rh or Ir, and none confirms the model's growth from a chloride, or of a silicide or an aluminide.", "Against the tabulated enthalpies of 26 whole reactions of 12 precursors (halides, carbonyls and RuO₄), for each molecule of precursor, the mean absolute error was 1.57 eV (47% of the mean size) in rev-vdW-DF2, 1.59 (47%) in r²SCAN+rVV10, 1.94 (57%) in optB88-vdW and 1.76 (52%) in RPBE. Every one was too far uphill in every method, so the methods' spread doesn't show this error. VASP repeated three of them in all but RPBE, and was a further 0.05 to 0.36 eV uphill (2% to 13% of the error). In rev-vdW-DF2, 93 differences between them of over 0.3 eV (5.1 on average) were 15% off, and 95% had the right sign. So rev-vdW-DF2 missed our pass mark (0.5 eV and 15%). For 3 that burn two precursors' ligands, the mean absolute error was 5.53 eV (8.9% of the mean size) in rev-vdW-DF2, 4.46 (7.1%) in r²SCAN+rVV10, 5.67 (9.1%) in optB88-vdW and 4.88 (7.8%) in RPBE. So rev-vdW-DF2 missed our pass mark (the same).", "Against 15 barriers of small molecules on Ru, Rh, Ir and NiAl, derived from measurements (three are those of functionals that match molecular beams, one of them RPBE), the mean absolute error was 0.41 eV (46% of the mean size) in rev-vdW-DF2, 0.50 (55%) in r²SCAN+rVV10, 0.35 (39%) in optB88-vdW and 0.16 (18%) in RPBE. On average rev-vdW-DF2 put the 7 from the gas 0.56 eV (77%) too low, the 5 splittings on the surface 0.29 eV (31%) too low and the 3 recombinations 0.28 eV (22%) too high. In rev-vdW-DF2, 29 differences between them of over 0.2 eV (0.87 on average) were 58% off, and 86% had the right sign. So rev-vdW-DF2 missed our pass mark (0.2 eV and 25%, with differences under 50% off and 85% right in sign). RPBE met it. Trends between faces are barely tested. No measured case had a halogen, a precursor or a large ligand, or was on Mo or a silicide.", "Against 9 binding energies of H, O and small molecules on Ru, Rh and Ir, derived from measurements, the mean absolute error was 0.33 eV (29% of the mean size) in rev-vdW-DF2, 0.49 (43%) in r²SCAN+rVV10, 0.33 (29%) in optB88-vdW and 0.29 (25%) in RPBE. In rev-vdW-DF2, all of them were too strong. RPBE's error is mostly that of NH₃ and two alkanes, which it binds too weakly or not at all. In rev-vdW-DF2, 7 differences between them of over 0.2 eV (0.61 on average) were 25% off, and 100% had the right sign. So rev-vdW-DF2 missed our pass mark (0.2 eV and 25%, with differences under 50% off and 85% right in sign). Trends between faces are barely tested. No measured case had a halogen, a precursor or a large ligand, or was on Mo or a compound."], "this_network": {"fragments": 89, "steps": {"with a saddle": 131, "with no saddle on their lowest proposed path": 3, "with an estimated top": 2, "dropped, since a fragment of theirs falls apart by itself": 1}, "layers": 18}, "how_steps_are_given": "Each functional's list is the reaction energy and the barrier (electronic, in eV), and log10 of the rate constant per second at 200, 300 and 400 °C. All are for the bare face, and count from reactants that lie apart, so crowding changes them. A rate is the constant times each reactant's coverage, and a landing's is for one site at its dose's pressure. The bonds and the prefactor are rev-vdW-DF2's, and the prefactor goes with the electronic barrier at 300 °C. The lists of fastest steps rank only scissions, chosen transfers and desorption, and not additions or most other reverse steps, which may be faster.", "cycle": {"simulation": "rev-vdW-DF2's at 275 °C", "outcome": "self-limited growth, off the film's composition, with solid C favoured; a dose converts or removes nearly all of the main solid within reach, so the amounts may depend on that assumed depth", "its last cycle's balance for each Co atom, to two figures, without traces but with side reactions, which an endless supply of gas can make huge": "Co(tmeda)Cl2(g) + 2.8 SiH3N(CH3)2(g) → CoSi2(s) + 0.98 tmeda(g) + 0.3 SiHCl3(g) + 2.3 CH3NCH2(g) + 0.53 SiCl2(g) + 0.12 C2H4(g) + 0.2 C2H2(g) + 0.58 HCN(g) + 6.3 H2(g)", "route": "One closed route along that cycle's net flows, for one unit of CoSi2. Others run beside it, so its net reaction needn't be the balance.", "net": {"reaction": "Co(tmeda)Cl2(g) + 3 SiH3N(CH3)2(g) → CoSi2(s) + tmeda(g) + 3 CH3NCH2(g) + SiCl2(g) + 6 H2(g)", "electronic energy, and free energy at 200, 300 and 400 °C with each gas at 1 bar, in eV": {"rev-vdW-DF2": [3.06, -1.96, -2.82, -3.7], "r²SCAN+rVV10": [4.85, -0.17, -1.04, -1.92], "optB88-vdW": [3.58, -1.44, -2.3, -3.18], "RPBE": [2.72, -2.29, -3.16, -4.04]}, "agreement": "The functionals agree on the sign at 300 °C, where they differ by up to 2.12 eV, or 91% of its mean size.", "by_other_methods": {"about": "Enthalpy at 298 K, partly from measurement. The gases and the solid's free atoms are in each method, in Gaussians, with rev-vdW-DF2's vibrations. The atoms condense by their elements' measured enthalpies of sublimation (CRC Handbook, 2000), and a compound forms from its elements in rev-vdW-DF2. It has no spin–orbit coupling, whose lowering of a heavy atom would put deposition further downhill. No rate or simulation uses it. Against the tabulated enthalpies of 12 reductions of gaseous halides and oxides by H₂, the mean absolute error was 0.46 eV (20% of the mean size) in ωB97M-V, 0.55 (23%) in ωB97M(2) and 0.35 (15%) in CCSD(T). So ωB97M-V missed our pass mark (0.5 eV and 15%). On the 26 reactions by which the slabs' methods were checked, the mean absolute error was 0.72 eV (21% of the mean size) in ωB97M-V, 0.85 (25%) in ωB97M(2) and 0.32 (9.4%) in CCSD(T). On the 3 that burn ligands, the mean absolute error was 1.68 eV (2.7% of the mean size) in ωB97M-V, 1.68 (2.7%) in ωB97M(2) and 0.32 (2.1%) in CCSD(T) (on the 1 that gave a value). No scored case had Rh or Ir. The double hybrid ωB97M(2) can break down on Ni and Co complexes: it gives 4.0 eV for Ni(CO)4 → Ni + 4 CO, over twice CCSD(T)'s 1.9. No scored case had Co.", "enthalpy_at_25_°C_eV": {"ωB97M-V": 3.74, "ωB97M(2)": 3.99}}}, "doses": [{"dose": "Co(tmeda)Cl2", "sum": "Co(tmeda)Cl2(g) + 2 Si* → CoSi(s) + tmeda(g) + SiCl2(g)", "steps": [{"step": "Co(tmeda)Cl2(g) → Co(tmeda)Cl2*", "rev-vdW-DF2": [-3.72, 0.0, 3.7, 3.7, 3.6], "r²SCAN+rVV10": [-3.18, 0.0, 3.7, 3.7, 3.6], "optB88-vdW": [-3.66, 0.0, 3.7, 3.7, 3.6], "RPBE": [-1.14, 0.0, 3.7, 3.7, 3.6]}, {"step": "Co(tmeda)Cl2* → CoCl2* + tmeda*", "note": "Its lowest proposed path only rose, with no saddle, so the barrier is a lower bound for that path.", "rev-vdW-DF2": [-0.19, 0.11, 12.3, 12.5, 12.6], "r²SCAN+rVV10": [-0.17, 0.16, 11.8, 12.0, 12.2], "optB88-vdW": [-0.14, 0.1, 12.5, 12.6, 12.7], "RPBE": [-0.18, 0.0, 13.0, 13.1, 13.1], "log10_prefactor": 13.5}, {"step": "tmeda* → tmeda(g)", "rev-vdW-DF2": [2.02, 2.02, -0.6, 2.9, 5.3], "r²SCAN+rVV10": [2.29, 2.29, -3.5, 0.5, 3.3], "optB88-vdW": [2.11, 2.11, -1.5, 2.1, 4.7], "RPBE": [0.14, 0.14, 13.0, 13.1, 13.1], "log10_prefactor": 20.7}, {"step": "CoCl2* → CoCl* + Cl*", "rev-vdW-DF2": [0.47, 0.65, 6.1, 7.3, 8.1], "r²SCAN+rVV10": [0.59, 0.76, 4.9, 6.3, 7.3], "optB88-vdW": [0.45, 0.64, 6.2, 7.4, 8.2], "RPBE": [0.29, 0.5, 7.6, 8.5, 9.2], "bonds_at_the_saddle": "Co–Cl 3.15 Å", "log10_prefactor": 13.0}, {"step": "CoCl* → Co* + Cl*", "rev-vdW-DF2": [0.78, 0.8, 4.3, 5.8, 6.8], "r²SCAN+rVV10": [0.9, 0.92, 3.1, 4.7, 5.9], "optB88-vdW": [0.78, 0.79, 4.4, 5.8, 6.9], "RPBE": [0.73, 0.74, 4.9, 6.3, 7.2], "bonds_at_the_saddle": "Co–Cl 3.19 Å", "log10_prefactor": 12.8}, {"step": "Co* → Co(s)", "note": "r²SCAN+rVV10's energy is left out, since the adatom's borrowed change with spin wouldn't cancel against the solid's own. That functional's simulation still uses it.", "reaction_energy_eV": {"rev-vdW-DF2": -1.12, "optB88-vdW": -1.08, "RPBE": -0.96}}, {"step": "1/2 Co(s) + Si* → 1/2 CoSi2(s)", "times": "2", "reaction_energy_eV": {"rev-vdW-DF2": -0.59, "r²SCAN+rVV10": -0.55, "optB88-vdW": -0.58, "RPBE": -0.57}}, {"step": "CoSi2(s) → CoSi(s) + Si*", "reaction_energy_eV": {"rev-vdW-DF2": 0.09, "r²SCAN+rVV10": 0.16, "optB88-vdW": 0.17, "RPBE": 0.09}}, {"step": "Cl* + Si* → SiCl*", "rev-vdW-DF2": [-0.03, 0.06, 11.9, 12.1, 12.1], "r²SCAN+rVV10": [0.03, 0.13, 11.2, 11.4, 11.6], "optB88-vdW": [-0.04, 0.05, 12.0, 12.1, 12.2], "RPBE": [0.03, 0.12, 11.3, 11.5, 11.7], "bonds_at_the_saddle": "Si–Cl 3.07 Å", "log10_prefactor": 12.6}, {"step": "SiCl* + Cl* → SiCl2*", "rev-vdW-DF2": [0.06, 0.29, 9.2, 9.8, 10.2], "r²SCAN+rVV10": [-0.01, 0.22, 10.1, 10.5, 10.8], "optB88-vdW": [0.06, 0.28, 9.3, 9.9, 10.2], "RPBE": [0.01, 0.2, 10.2, 10.6, 10.9], "bonds_at_the_saddle": "Cl–Si 3.58 Å", "log10_prefactor": 12.4}, {"step": "SiCl2* → SiCl2(g)", "rev-vdW-DF2": [2.42, 2.42, -7.8, -3.5, -0.5], "r²SCAN+rVV10": [2.89, 2.89, -12.8, -7.6, -4.0], "optB88-vdW": [2.29, 2.29, -6.4, -2.4, 0.5], "RPBE": [1.55, 1.55, 1.5, 4.1, 6.0], "log10_prefactor": 17.8}]}, {"dose": "SiH3N(CH3)2", "sum": "CoSi(s) + 3 SiH3N(CH3)2(g) → CoSi2(s) + 3 CH3NCH2(g) + 6 H2(g) + 2 Si*", "steps": [{"step": "SiH3N(CH3)2(g) → SiH3N(CH3)2*", "times": "3", "rev-vdW-DF2": [-2.05, 0.0, 5.0, 4.9, 4.9], "r²SCAN+rVV10": [-2.34, 0.0, 5.0, 4.9, 4.9], "optB88-vdW": [-1.97, 0.0, 5.0, 4.9, 4.9], "RPBE": [-0.81, 0.0, 5.0, 4.9, 4.9]}, {"step": "SiH3N(CH3)2* → SiH2N(CH3)2* + H*, with no saddle by assumption", "times": "3", "note": "Many starts of SiH3N(CH3)2* fell apart as they relaxed on the learned potential PET-MAD, so the simulation lets it split and rejoin with no saddle, beside any path that has one. DFT didn't test that.", "reaction_energy_eV": {"rev-vdW-DF2": -0.26, "r²SCAN+rVV10": -0.38, "optB88-vdW": -0.12, "RPBE": -0.17}}, {"step": "SiH2N(CH3)2* → SiHN(CH3)2* + H*", "times": "3", "rev-vdW-DF2": [0.32, 0.41, 9.6, 10.3, 10.8], "r²SCAN+rVV10": [0.36, 0.51, 8.4, 9.3, 10.0], "optB88-vdW": [0.31, 0.39, 9.8, 10.4, 10.9], "RPBE": [0.28, 0.33, 10.4, 11.0, 11.4], "bonds_at_the_saddle": "Si–H 2.36 Å", "log10_prefactor": 13.9}, {"step": "SiHN(CH3)2* → SiN(CH3)2* + H*", "times": "3", "rev-vdW-DF2": [0.36, 0.36, 9.7, 10.4, 10.9], "r²SCAN+rVV10": [0.51, 0.51, 8.1, 9.1, 9.8], "optB88-vdW": [0.37, 0.38, 9.6, 10.4, 10.9], "RPBE": [0.31, 0.31, 10.2, 10.9, 11.3], "bonds_at_the_saddle": "Si–H 2.42 Å", "log10_prefactor": 13.6}, {"step": "SiN(CH3)2* → N(CH3)2* + Si*", "times": "3", "note": "Its lowest proposed path had no saddle. Any further barrier is the height of a pose on that path over the lowest one.", "rev-vdW-DF2": [-0.2, 0.32, 11.2, 11.8, 12.2], "r²SCAN+rVV10": [-0.23, 0.29, 11.5, 12.0, 12.4], "optB88-vdW": [-0.2, 0.29, 11.5, 12.0, 12.4], "RPBE": [-0.22, 0.28, 11.6, 12.1, 12.5], "log10_prefactor": 14.6}, {"step": "N(CH3)2* → CH3NCH2* + H*", "times": "3", "rev-vdW-DF2": [0.25, 0.79, 5.8, 7.0, 7.9], "r²SCAN+rVV10": [0.19, 0.74, 6.2, 7.4, 8.2], "optB88-vdW": [0.32, 0.9, 4.6, 6.1, 7.1], "RPBE": [0.37, 0.93, 4.3, 5.8, 6.9], "bonds_at_the_saddle": "C–H 1.67 Å", "log10_prefactor": 13.9}, {"step": "CH3NCH2* → CH3NCH2(g)", "times": "3", "rev-vdW-DF2": [1.88, 1.88, -1.0, 2.3, 4.6], "r²SCAN+rVV10": [2.12, 2.12, -3.5, 0.2, 2.8], "optB88-vdW": [1.84, 1.84, -0.6, 2.6, 4.9], "RPBE": [0.9, 0.9, 9.4, 10.9, 11.9], "log10_prefactor": 18.8}, {"step": "CoSi(s) + Si* → CoSi2(s)", "reaction_energy_eV": {"rev-vdW-DF2": -0.09, "r²SCAN+rVV10": -0.16, "optB88-vdW": -0.17, "RPBE": -0.09}}, {"step": "2 H* → H2*", "times": "6", "rev-vdW-DF2": [-0.21, 0.22, 11.6, 12.0, 12.3], "r²SCAN+rVV10": [-0.26, 0.16, 12.2, 12.5, 12.7], "optB88-vdW": [-0.2, 0.26, 11.1, 11.6, 11.9], "RPBE": [-0.21, 0.26, 11.1, 11.6, 11.9], "bonds_at_the_saddle": "H–H 1.97 Å", "log10_prefactor": 13.9}, {"step": "H2* → H2(g)", "times": "6", "rev-vdW-DF2": [0.66, 0.66, 8.5, 9.6, 10.3], "r²SCAN+rVV10": [0.83, 0.83, 6.6, 8.0, 9.0], "optB88-vdW": [0.59, 0.59, 9.2, 10.2, 10.8], "RPBE": [0.44, 0.44, 10.8, 11.5, 11.9], "log10_prefactor": 15.3}]}]}, "competing_reactions": {"fastest_steps_of_each_reactant_and_ligand": {"Co(tmeda)Cl2*": [{"step": "Co(tmeda)Cl2* → CoCl2* + tmeda*", "values": "as above"}, {"step": "Co(tmeda)Cl2* → Co(tmeda)Cl* + Cl*", "rev-vdW-DF2": [0.22, 0.22, 11.0, 11.5, 11.7], "r²SCAN+rVV10": [0.25, 0.25, 10.7, 11.2, 11.4], "optB88-vdW": [0.26, 0.26, 10.6, 11.2, 11.6], "RPBE": [0.07, 0.13, 11.3, 11.6, 11.7], "bonds_at_the_saddle": "Co–Cl 3.27 Å", "log10_prefactor": 13.4}, {"step": "Co(tmeda)Cl2* + Si* → Co(tmeda)Cl* + SiCl*", "rev-vdW-DF2": [0.19, 0.37, 8.8, 9.5, 10.0], "r²SCAN+rVV10": [0.28, 0.43, 8.2, 9.0, 9.6], "optB88-vdW": [0.22, 0.37, 8.8, 9.5, 10.0], "RPBE": [0.1, 0.3, 9.6, 10.2, 10.6], "bonds_at_the_saddle": "Co–Cl 3.67 Å, Cl–Si 2.16 Å", "log10_prefactor": 12.8}, {"step": "Co(tmeda)Cl2* → Co(tmeda)Cl2(g)", "rev-vdW-DF2": [3.72, 3.72, -17.7, -11.0, -6.3], "r²SCAN+rVV10": [3.18, 3.18, -12.0, -6.3, -2.3], "optB88-vdW": [3.66, 3.66, -17.1, -10.5, -5.9], "RPBE": [1.14, 1.14, 9.7, 11.6, 13.0], "log10_prefactor": 21.7}], "SiH3N(CH3)2*": [{"step": "SiH3N(CH3)2* → SiH2N(CH3)2* + H*", "rev-vdW-DF2": [-0.26, 0.07, 12.8, 12.9, 12.9], "r²SCAN+rVV10": [-0.38, 0.09, 12.6, 12.7, 12.8], "optB88-vdW": [-0.12, 0.09, 12.6, 12.7, 12.8], "RPBE": [-0.17, 0.08, 12.7, 12.8, 12.9], "bonds_at_the_saddle": "Si–H 2.26 Å", "log10_prefactor": 13.5}, {"step": "SiH3N(CH3)2* → N(CH3)2* + SiH3*", "rev-vdW-DF2": [-0.02, 2.3, 4.2, 5.5], "r²SCAN+rVV10": [-0.06, 1.12, 1.3, 3.3, 4.7], "optB88-vdW": [0.06, 1.03, 2.2, 4.1, 5.4], "RPBE": [-0.05, 1.05, 2.0, 3.9, 5.2], "bonds_at_the_saddle": "N–Si 2.64 Å", "log10_prefactor": 13.1}, {"step": "SiH3N(CH3)2* → SiH3N(CH3)2(g)", "rev-vdW-DF2": [2.05, 2.05, -2.8, 0.9, 3.4], "r²SCAN+rVV10": [2.34, 2.34, -5.9, -1.7, 1.3], "optB88-vdW": [1.97, 1.97, -1.9, 1.6, 4.0], "RPBE": [0.81, 0.81, 10.5, 11.8, 12.7], "log10_prefactor": 18.9}], "tmeda*": [{"step": "tmeda* → CH3N(CH2)CH2CH2N(CH3)CH3* + H*", "rev-vdW-DF2": [0.27, 0.78, 5.9, 7.1, 8.0], "r²SCAN+rVV10": [0.24, 0.77, 6.0, 7.2, 8.0], "optB88-vdW": [0.31, 0.88, 4.7, 6.2, 7.2], "RPBE": [0.29, 0.87, 4.9, 6.3, 7.3], "bonds_at_the_saddle": "C–H 1.52 Å", "log10_prefactor": 13.9}, {"step": "tmeda* → tmeda(g)", "values": "as above"}]}, "the_precursor_alone": {"about": "One dose and purge of the precursor on the clean face at 400 °C, in rev-vdW-DF2's simulation.", "gases_given_off_less_taken_up_per_nm2": {"Co(tmeda)Cl2(g)": -18, "tmeda(g)": 17, "SiCl4(g)": 7.3, "H2(g)": 5.3, "HCN(g)": 1.7, "C2H4(g)": 0.33, "C2H2(g)": 0.28}, "left_on_each_nm2": {"CoCl2*": 2.9, "C2*": 1.2, "Cl*": 0.23, "Co*": 0.12, "CN*": 0.069}, "one_of_its_routes": "Co(tmeda)Cl2(g) → CoCl2* + tmeda(g)", "steps": [{"step": "Co(tmeda)Cl2(g) → Co(tmeda)Cl2*", "values": "as above"}, {"step": "Co(tmeda)Cl2* → CoCl2* + tmeda*", "values": "as above"}, {"step": "tmeda* → tmeda(g)", "values": "as above"}]}, "by_thermodynamics": {"about": "Each reactant's most favourable overall reaction by itself or with the film, whatever its rate, among the calculated solids and this network's gases, by rev-vdW-DF2's free energy at 300 °C.", "Co(tmeda)Cl2": {"reaction": "5 CoSi(s) + Co(tmeda)Cl2(g) → 3 Co2Si(s) + 1/2 Si3N4(s) + 2 C(s) + 1/2 SiCl4(g) + 4 CH4(g)", "electronic energy, and free energy at 200, 300 and 400 °C with each gas at 1 bar, in eV": {"rev-vdW-DF2": [-5.23, -7.78, -8.22, -8.65], "r²SCAN+rVV10": [-5.0, -7.55, -7.98, -8.42], "optB88-vdW": [-5.68, -8.23, -8.67, -9.1], "RPBE": [-5.0, -7.55, -7.98, -8.42]}, "agreement": "The functionals agree on the sign at 300 °C, where they differ by up to 0.69 eV, or 8% of its mean size."}, "SiH3N(CH3)2": {"reaction": "SiH3N(CH3)2(g) → 1/4 Si3N4(s) + 1/4 SiC(s) + H2(g) + 7/4 CH4(g)", "electronic energy, and free energy at 200, 300 and 400 °C with each gas at 1 bar, in eV": {"rev-vdW-DF2": [-2.97, -3.84, -4.0, -4.16], "r²SCAN+rVV10": [-3.24, -4.11, -4.27, -4.43], "optB88-vdW": [-3.0, -3.87, -4.04, -4.19], "RPBE": [-2.63, -3.5, -3.66, -3.82]}, "agreement": "The functionals agree on the sign at 300 °C, where they differ by up to 0.61 eV, or 15% of its mean size."}}, "decomposition_in_the_gas": {"method": "Single points in Gaussian bases in our DFT code, on PBE0-D3(BJ) structures, for the single steps that a search with the learned potential OrbMol-v2 found likeliest. Saddles have transition-state theory's rates, and bonds that break without one a ceiling, from rejoining at every collision. The rates are for 10 Pa of the vapour in 100 Pa of N2, and are forward ones alone, so less is lost where the products rejoin. Surfaces, chains and routes of several steps aren't counted, and can be far faster. Against 5 measured rates of silanes' and aluminium alkyls' eliminations at high pressure, the rates were off by a mean factor of 18.1 in ωB97M-V, 19.8 in PBE0-D3(BJ) and 86.0 in r²SCAN-D4. As free-energy barriers, in ωB97M-V, 8 differences between them of over 0.2 eV (0.68 on average) were 29% off, and 100% had the right sign. So ωB97M-V missed our pass mark (tenfold, with differences under 50% off and 85% right in sign). No transition metal's rate was checked, nor the slowing at low pressure. These rates aren't in the simulation.", "Co(tmeda)Cl2": {"fastest_at_400_°C": "Co(tmeda)Cl2 → CoCl2 + tmeda", "doubts": ["Some of these results are doubtful; see the notes after them."], "log10 of a ceiling on the calculated channels' forward rate per second at 200, 300 and 400 °C": {"ωB97M-V": [-4.8, -0.8, 2.1], "PBE0-D3(BJ)": [-4.5, -0.5, 2.3], "r²SCAN-D4": [-4.4, -0.4, 2.4], "ωB97M(2)": [-6.2, -1.9, 1.1], "CCSD(T)": [-8.2, -3.5, -0.3]}, "notes_on_the_results": {"doubts": ["ωB97M-V's energy of Co(tmeda)Cl2 → CoCl2 + tmeda is 30 kJ/mol below CCSD(T)'s 259 (both electronic), so the main value is unsure."]}}, "SiH3N(CH3)2": {"fastest_at_400_°C": "SiH3N(CH3)2 → SiHN(CH3)2 + H2", "log10 of the calculated channels' forward rate per second at 200, 300 and 400 °C": {"ωB97M-V": [-14.8, -9.8, -6.3], "PBE0-D3(BJ)": [-13.4, -8.7, -5.3], "r²SCAN-D4": [-12.9, -8.3, -4.9], "ωB97M(2)": [-15.8, -10.6, -7.0], "CCSD(T)": [-15.0, -10.0, -6.5]}}}}, "simulated_growth": {"about": "Simulated every 25 °C. Growth is the metal's atoms a nm² in the last cycle, and counts from 0.15. It's unlimited, as in chemical vapour deposition, if it's over 30 or if a dose of the precursor by itself still deposits over a quarter as much after 200 to 1,900 s of it, on the shared steps, which lack any traps or routes that this cycle's add. That deposit may then still be changing, by tenfold or more. What one reactant deposits otherwise is named at about that share, and etching is a net loss of the metal. Such rates assume an endless supply of gas. Self-limited growth needn't be saturated, since the cycle may clear the residues that stop a reactant by itself. A window is where growth is self-limited, the metal's share of the deposit is within 9 at.% of the film's, the precursor doesn't go on depositing with its residues, and no foreign solid is named. One is named only if it's favoured at the end of every dose (in unlimited growth, of the precursor's), among the elements and the incomplete set of compounds, nearly all binary, that were calculated. The face also has to hold over one atom a nm² of each of its foreign elements, even if only in whole ligands, so a solid may be favoured within a window too. Of several, the one that gains most for each of its atoms is named, though another may be more stable. Where the cycles swing, and no solid passes that test in all of them, one that passes it in over half of them is named. All four functionals put every checked deposition from a halide, a carbonyl or RuO4 too far uphill, by about half of its enthalpy's mean size, so a lack of growth, or etching, may be false even where they agree.", "doubt": "Any metal from the precursor by itself grows at this compound face's rates, though it would soon cover the face, so such growth may be false. As the precursor lands, a ligand already lets go of much of its hold on the metal, so its binding includes that, and its first barriers aren't those of the whole molecule. Whether a search finds such a form is partly chance, and can make similar precursors' binding differ by over 2 eV. The precursor's carbon has no sink in the model's main runs, so any that stays shuts the face, and limits the growth by assumption. A lack of deposition by the precursor alone, or a window's upper end, is therefore no sign that it's stable. In the other limit, if its carbon can also become graphite with no barrier, which may be too easy, the precursor alone first goes on depositing at 525 °C in rev-vdW-DF2. Only bare C atoms and chains become graphite, so any other fragments can jam the face, and delay that by over 100 K. At 150 to 175 °C in rev-vdW-DF2; 150 °C in optB88-vdW the cycles don't settle, but swing, and their mean is given. Such swings need the model's uniform layer, and may not be real. In rev-vdW-DF2 at 250 to 400 °C a dose converts or removes nearly all of the main solid in the one layer within reach, so with a deeper reach it might go on.", "rev-vdW-DF2": {"°C": [100, 150, 200, 250, 300, 350, 400], "Co in a cycle": [0.02, 0.21, 5.7, 13, 21, 37], "Si in a cycle": [0.04, 0.42, 11, 26, 28, 42, 74], "Co from the precursor alone, with no sink for its carbon": [0, 0.019, 0.018, 0, 0, 0], "Co from the precursor alone, if its residues can form solids, and its carbon graphite, with no barrier": [0, 0.018, 0.019, 0.012, 0, 0, 0], "still_changing_in_the_last_cycle": "100 °C", "where_the_layer_swings_from_cycle_to_cycle_so_that_the_last_ones'_mean_is_given": "150 to 175 °C", "C left in broken ligands by its first dose": [1.1, 2.1, 2.3, 2.2, 2.4, 2.5], "at_125_°C_where_the_cycles_give_no_growth": {"left_on_each_nm2": {"Si*": 15, "CH3NC*": 3.9, "CHNC*": 2.5}, "most_limiting_step": "None was confirmed. Making CoCl2* → CoCl* + Cl* ten times faster both ways raises the growth a few cycles later from 6e-06 to 6.1e-05, the most of 29 tried that pile up no residue, but that gain fades. Over the last 20 of 200 more cycles the mean growth is about 0 with that haste, and about 0 without. No other step was followed so long."}}, "r²SCAN+rVV10": {"°C": [100, 150, 200, 250, 300, 350, 400], "Co in a cycle": [0, 0.0051], "Si in a cycle": [0], "Co from the precursor alone, with no sink for its carbon": [0, 0, 0.0057, 0.02, 0.025, 0, 0.0061], "Co from the precursor alone, if its residues can form solids, and its carbon graphite, with no barrier": [0, 0, 0.0057, 0.02, 0.025, 0, 0.0076], "still_changing_in_the_last_cycle": "200 and 250 °C", "earlier_cycles_that_did_grow_where_the_last_doesn't,_if_ten_or_more": {"200 °C": 10}, "C left in broken ligands by its first dose": [0.46, 0.54, 1.1, 1.3, 1.8, 2.5], "at_200_°C_where_the_cycles_give_no_growth": {"most_limiting_step": "None was confirmed. Making CoCl* → Co* + Cl* ten times faster both ways raises the growth a few cycles later from 0.065 to 0.28, the most of 6 tried that pile up no residue, but that gain fades. Over the last 20 of 200 more cycles the mean growth is 0.00058 with that haste, and 0.0052 without. No other step was followed so long."}}, "optB88-vdW": {"outcomes": {"50 to 75 °C": "no growth of CoSi", "100 to 150 °C": "no growth of CoSi, with solid C favoured", "175 to 225 °C": "self-limited growth, off the film's composition, with solid C favoured", "250 to 350 °C": "self-limited growth, off the film's composition, with solid C favoured; a dose converts or removes nearly all of the main solid within reach, so the amounts may depend on that assumed depth", "375 to 650 °C": "unlimited growth, off the film's composition, with solid C favoured; a dose converts or removes nearly all of the main solid within reach, so the amounts may depend on that assumed depth"}, "°C": [100, 150, 200, 250, 300, 350, 400], "Co in a cycle": [0.027, 0.083, 7.2, 17, 24, 37], "Si in a cycle": [0.054, 0.17, 25, 34, 47, 74], "Co from the precursor alone, with no sink for its carbon": [0, 0, 0.011, 0.011, 0, 0, 0], "Co from the precursor alone, if its residues can form solids, and its carbon graphite, with no barrier": [0, 0, 0.0098, 0, 0, 0], "still_changing_in_the_last_cycle": "100 °C", "where_the_layer_swings_from_cycle_to_cycle_so_that_the_last_ones'_mean_is_given": "150 °C", "C left in broken ligands by its first dose": [0.0058, 0.12, 1.2, 1.7, 1.9, 1.8, 1.6], "at_150_°C_where_the_cycles_give_no_growth": {"left_on_each_nm2": {"Si*": 13, "CH3NC*": 3.6, "CCHNC*": 1.1}}}, "RPBE": {"outcomes": {"50 °C": "no growth of CoSi", "75 to 125 °C": "no growth of CoSi, with solid C favoured", "150 °C": "self-limited growth, off the film's composition, with solid C favoured", "175 to 250 °C": "self-limited growth, off the film's composition, with solid C favoured; a dose converts or removes nearly all of the main solid within reach, so the amounts may depend on that assumed depth", "275 to 650 °C": "self-limited growth, off the film's composition; a dose converts or removes nearly all of the main solid within reach, so the amounts may depend on that assumed depth"}, "°C": [100, 150, 200, 250, 300, 350, 400], "Co in a cycle": [0.0098, 0.89, 9.8, 11, 11, 15], "Si in a cycle": [0.019, 1.8, 20, 21, 23, 29, 30], "Co from the precursor alone, with no sink for its carbon": [0, 0, 0, 0, 0, 0], "Co from the precursor alone, if its residues can form solids, and its carbon graphite, with no barrier": [0, 0, 0, 0, 0, 0], "still_changing_in_the_last_cycle": "50 and 125 to 150 °C", "earlier_cycles_that_did_grow_where_the_last_doesn't,_if_ten_or_more": {"50 °C": 40, "100 °C": 19, "125 °C": 52}, "C left in broken ligands by its first dose": [0, 0, 0, 0, 0, 0, 0], "at_125_°C_where_the_cycles_give_no_growth": {"left_on_each_nm2": {"Si*": 13, "CH3NC*": 7.1}, "most_limiting_step": "SiCl2* → SiCl2(g), in the dose and purge of Co(tmeda)Cl2. Its barrier on the bare face is 1.55 eV. Made ten times faster both ways, it raises the growth a few cycles later from 0.046 to 0.084, the most of 13 tried that pile up no residue. Over the last 20 of 200 more cycles the mean growth is 0.08 with that haste, and 0.046 without."}}, "rev-vdW-DF2, if every adsorbate crowds every other": {"50 to 500 °C": "no growth of CoSi", "525 to 650 °C": "no growth of CoSi; the precursor by itself deposits more if its residues can form Co3C (which is unstable to its elements at 300 °C, and so stands for an impure film)"}, "rev-vdW-DF2, if a metal atom can join or leave the film with one halogen, as at a kink": {"50 °C": "no growth of CoSi", "75 to 150 °C": "no growth of CoSi, with solid C favoured", "175 to 375 °C": "self-limited growth, off the film's composition, with solid C favoured; a dose converts or removes nearly all of the main solid within reach, so the amounts may depend on that assumed depth", "400 to 650 °C": "unlimited growth, off the film's composition, with solid C favoured; a dose converts or removes nearly all of the main solid within reach, so the amounts may depend on that assumed depth"}}, "one_simulated_cycle": {"about": "Cycle 9 of rev-vdW-DF2's simulation at 275 °C, on each nm². Only the largest amounts are given.", "doses": [{"dose": "Co(tmeda)Cl2", "gases_given_off_less_taken_up": {"Co(tmeda)Cl2(g)": -13, "tmeda(g)": 13, "SiCl2(g)": 3.7, "SiHCl3(g)": 1.6, "C2H2(g)": 0.61, "HCN(g)": 0.3, "H2(g)": 0.26}, "left_after_its_purge": {"SiCl3*": 3.3, "C2*": 2.5, "CoCl2*": 1.6, "Cl*": 0.56, "CN*": 0.15, "CHNC*": 0.14}, "change_in_solids": {"CoSi(s)": 15, "CoSi2(s)": -5.0, "Co2Si(s)": 0.96}}, {"dose": "SiH3N(CH3)2", "gases_given_off_less_taken_up": {"H2(g)": 84, "SiH3N(CH3)2(g)": -38, "CH3NCH2(g)": 30, "HCN(g)": 7.4, "SiCl2(g)": 3.3, "SiHCl3(g)": 2.3, "C2H2(g)": 2.0}, "left_after_its_purge": {"Si*": 14, "C2*": 2.8, "Cl*": 0.18, "CN*": 0.14}, "change_in_solids": {"CoSi2(s)": 18, "CoSi(s)": -15, "Co2Si(s)": -0.96}}]}, "simulated_window_up_to_400_°C": {"rev-vdW-DF2": "none", "r²SCAN+rVV10": "none", "optB88-vdW": "none", "RPBE": "none", "agreement": "No functional has one.", "rev-vdW-DF2, if every adsorbate crowds every other": "none", "rev-vdW-DF2, if a metal atom can join or leave the film with one halogen, as at a kink": "none", "self-limited growth, without the window's other conditions": {"rev-vdW-DF2": "150 to 375 °C", "r²SCAN+rVV10": "225 to 400 °C", "optB88-vdW": "175 to 350 °C", "RPBE": "150 to 400 °C"}}}